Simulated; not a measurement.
{"formula": "LaCo4Ge2", "space_group": "P4_2/mnm", "property": "magnetic ordering temperature, exchange couplings and magnons", "method": {"name": "r²SCAN linear response, with a classical Monte Carlo", "program": "The DFT code and UppASD 6.0.2"}, "notes": ["The spins are turned slightly, with all the electrons free to relax, and the energy is mapped on E = −Σ J e·e over pairs of unit vectors, so a positive J favours parallel spins.", "The Curie–Weiss temperature is much rougher than an ordering temperature, and can have the wrong sign where couplings compete.", "A coupling's neighbours are the number of such pairs that an atom of its first site has, on average.", "The remaining notes are on the crystal's structure and ground state.", "r²SCAN puts the magnetic metals Cr, Fe and Co too low in energy beside many of their compounds, so one that has been made can seem unstable, most of all where that element is among its competing phases.", "r²SCAN can give a metal moments that are too large, or that the real one lacks, and can choose the wrong order."], "caution": "Some of these results are doubtful; see the notes after them.", "structure": {"cell": {"a": 7.655, "c": 3.669}, "sites": [["La", "2a", 0, 0, 0], ["Co", "8i", 0.1463, 0.5748, 0], ["Ge", "4f", 0.279, 0.279, 0]], "relaxed_in": "r²SCAN", "starting_structure": "a guess, made by putting other elements into a known structure and scaling its cell"}, "values": {"curie_temperature_K": 370, "mean_field_temperature_K": 674, "curie_weiss_temperature_K": 674, "model_keeps_the_order": true, "magnon_bandwidth_meV": 358, "mean_spins_with_what_they_induce_μB": {"Co": 1.5}, "chief_couplings": [{"pair": "Co–Co", "distance_Å": 2.52, "neighbours": 1, "J_meV": 33.0}, {"pair": "Co–Co", "distance_Å": 2.56, "neighbours": 4, "J_meV": 26.2}, {"pair": "Co–Co", "distance_Å": 3.02, "neighbours": 1, "J_meV": 21.0}, {"pair": "Co–Co", "distance_Å": 3.67, "neighbours": 2, "J_meV": 3.8}, {"pair": "Co–Co", "distance_Å": 4.53, "neighbours": 4, "J_meV": 4.1}, {"pair": "Co–Co", "distance_Å": 4.64, "neighbours": 1, "J_meV": -21.3}, {"pair": "Co–Co", "distance_Å": 4.75, "neighbours": 2, "J_meV": 4.6}, {"pair": "Co–Co", "distance_Å": 5.02, "neighbours": 4, "J_meV": 3.0}]}, "ground_state": {"method": "r²SCAN", "program": "dft", "energy_above_hull_meV_per_atom": 180, "magnetic_order": "ferromagnetic"}, "notes_on_the_results": {"notes": ["In this calculation it is a metal. The moment on La (0.19 μB) counts as induced, and not as a spin. Induced moments are by Hirshfeld's partitioning.", "All of one atom's couplings add up to: Co +174 meV. The model fades them out between 12 and 24 Å, and each sum is of the faded ones, though the chief couplings are given whole.", "In the model this order is stable against every small turn, so no spiral, canting or other order lies lower.", "The magnons are from linear spin-wave theory without anisotropy, and the stiffness D of ħω = Dq² is 133 meV Å², the geometric mean of three principal values that run from 78 to 390. That is an exchange stiffness A of 3.0 pJ/m. But the long waves depend too much on distant couplings for that to be given as a value. The higher magnons would be broadened by the electrons' spin flips.", "The response is on a k-mesh of 500 points, with a smearing of 0.1 eV.", "A metal's distant couplings converge slowly. In our test on 142 metals of up to 16 atoms, by the force theorem, a k-mesh 1.5 times as fine, with the couplings faded out by 36 Å, changed the mean-field temperature by a median 1%. It changed those stiffnesses and magnon speeds that we would give as values by a median 3%, and one in ten by over 14%, and it reversed the order's stability against small turns in 9 of the metals."]}, "run_times": {"this_property": ["r²SCAN single point (14 atoms, 72 k-points, spin-polarised, light settings): 24 s on 4 vCPUs (Intel Xeon).", "r²SCAN single point with exchange couplings (14 atoms, 500 k-points, spin-polarised): 30 min on 8 vCPUs (Intel Xeon).", "UppASD, classical Heisenberg Monte Carlo temperature scan with the model's ground state and spin waves (8 spins and 8,600 couplings per cell, supercells of some thousands of spins): 13 min on 4 vCPUs (AMD EPYC).", "Together these used 5.0 vCPU-hours."]}}